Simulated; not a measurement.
{"formula": "Ti5CrSb2", "space_group": "I4/mcm", "property": "Mössbauer parameters", "of": {"nucleus": "121Sb"}, "method": {"name": "r²SCAN", "program": "dft", "known_error": "In our tests its isomer shifts missed 16 measured ones by 0.5 mm/s on average, and its quadrupole couplings missed 83 measured ones of various elements, three of them Sb's, by 10% in the median."}, "notes": ["The parameters are for atoms at rest. Velocities are for the γ ray of 37.13 keV. The coupling is eQVzz, for the ground level's tabulated quadrupole moment Q of −543 mb (Stone, IAEA, INDC(NDS)-0833, 2021).", "The hyperfine field rests on the calculated magnetic order, leaves out its orbital and dipolar parts, and isn't given as a value. At Sb in Pd₂MnSb it was 15% too large (Phys. Rev. C 13, OSTI 7362589).", "The isomer shift is against InSb, from the density at the nucleus by a straight line that is fitted to the measured shifts of 16 sites. In our tests that line put InSb itself at +0.47 mm/s, and not at zero. How well it ranks similar crystals hasn't been tested.", "Spin–orbit coupling is left out, which can move the gradients at and beside Sb. In our tests it moved some heavy elements' by next to nothing, and Bi's in Bi₂Se₃ by over half.", "The gradients are those of the magnetic state, whose order, uneven filling of the orbitals or slight distortion can give a site a gradient or an asymmetry that the structure's symmetry forbids.", "Where the asymmetry is near 1, the signs and Vzz's axis say little.", "The remaining notes are on the crystal's structure and ground state.", "r²SCAN puts the magnetic metals Cr, Fe and Co too low in energy beside many of their compounds, so one that has been made can seem unstable, most of all where that element is among its competing phases.", "r²SCAN can give a metal moments that are too large, or that the real one lacks, and can choose the wrong order."], "caution": "The crystal's structure or ground state is in some doubt; see the notes after the results.", "structure": {"cell": {"a": 10.478, "c": 5.167}, "sites": [["Ti", "4b", 0, 0.5, 0.25], ["Ti", "16k", 0.0733, 0.208, 0], ["Cr", "4a", 0, 0, 0.25], ["Sb", "8h", 0.1627, 0.6627, 0]], "relaxed_in": "r²SCAN", "starting_structure": "a calculated one, made by putting other elements into a structure from the Materials Project or the Crystallography Open Database and relaxing it with the learned potential PET-OMat"}, "values": {"sites": {"Sb": {"isomer_shift_mm_per_s": 2.07, "quadrupole_coupling_mm_per_s": 5.66, "Vzz_1e21_V_per_m2": 12.9, "asymmetry": 0.99, "contact_hyperfine_field_T": null}}}, "ground_state": {"method": "r²SCAN", "program": "dft", "energy_above_hull_meV_per_atom": 44, "magnetic_order": "antiferromagnetic"}, "notes_on_the_results": {"notes": ["At Sb the asymmetry is so near 1 that the quadrupole coupling and Vzz have no sign.", "At Sb the calculation gives a contact hyperfine field of zero.", "By Löwdin's projections, Sb's valence shell holds 1.53 s and 3.92 p electrons, of which the p orbital along the axis of Vzz holds 1.34 electrons, and the two across it 1.29 each on average. These counts move charge from anions to cations, so they compare only between sites with like neighbours, and to about 0.03 electron. In our tests an imbalance of under 0.2 electron followed the gradient poorly. In a few test crystals an s electron was worth about −19 mm/s of shift, and a p electron +1.", "The remaining notes are on the crystal's structure and ground state.", "Against the structure on which the magnetic orders were first compared, the lowest one's relaxation strains the crystal by up to 1.5% and shifts atoms by up to 0.06 Å."]}, "run_times": {"this_property": ["r²SCAN single point with electric field gradients, 2 runs (16 atoms, spin-polarised): 81 s (320 k-points) and 98 s (648 k-points) on 16 vCPUs (AMD EPYC).", "r²SCAN single point (16 atoms, 320 k-points, spin-polarised): 63 s on 16 vCPUs (AMD EPYC).", "Together these used 65 vCPU-minutes."]}}